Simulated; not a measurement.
{"formula": "Cr(HSeO3)(SeO3)·2H2O", "space_group": "Pc", "property": "orbital make-up of the electronic states", "method": {"name": "r²SCAN+U+rVV10 (U = 1 eV on Cr), with Löwdin's projections of the states", "program": "our DFT code", "known_error": "In our tests on eleven compounds of Cr to Ni, VASP's U, which acts on other orbitals than our DFT code's, gave the d states 1 to 9 points more of the valence edge, in one made the lowest empty state another band's, and moved the d states' centre up by up to 0.4 eV and the anion's p down by up to 0.6 in the five where those were compared, while another choice of orbitals often changes a share by 10 to 60% of itself."}, "notes": ["Our DFT code projects the states on free atoms' orbitals, made orthogonal by Löwdin's method, and our own script averages over energy, so counts and shares are approximate.", "A shell's centre is the mean energy of the middle 80% of its filled states, over all its element's atoms, and its marks are the means around their 10% and 90% points. Its count includes its share of the bonds, so a formally empty shell has one too.", "What a shell has below the lowest energy that is counted, as in the 2s bands of N, O and F, is left out, so its count can be short.", "Energies are from the valence-band top, and states are counted down to −12 eV. A shell may have gaps between its marks, so its centre is a mean and needn't be a level. Weight in a distant band can pull a mark far out, and the centre too.", "The U lowers the filled states of the shell that it acts on and raises the empty ones, so these figures depend on its size.", "The shares of the highest filled and the lowest empty state are means over any states that are degenerate with them. Those within 0.3 eV can differ, since a flatter band nearby can outweigh that state.", "The rest of the states lies in shells that aren't named, such as most elements' outer s, or in no orbital, as between the atoms. Most metals' empty p shells aren't projected on, so their neighbours' counts and shares take in part of that weight.", "These states are calculated without spin–orbit coupling, which would split Se 4p.", "The remaining notes are on the crystal's structure and ground state.", "In our tests on oxides, the gap in r²SCAN with a U missed measured ones by 0.5 eV on average, and was about as often too wide as too narrow.", "r²SCAN+U+rVV10 can choose the wrong magnetic order, or give one to a crystal that really has none."], "caution": "The crystal's structure or ground state is in some doubt; see the notes after the results.", "structure": {"cell": {"a": 7.322, "b": 6.557, "c": 8.83, "beta": 126.93}, "sites": [["Cr", "2a", 0, 0.2473, 0], ["H", "2a", 0.3056, 0.4779, 0.7089], ["H", "2a", 0.299, 0.4833, 0.0288], ["H", "2a", 0.498, 0.2805, 0.9903], ["H", "2a", 0.6891, 0.0219, 0.9634], ["H", "2a", 0.6883, 0.0178, 0.2843], ["Se", "2a", 0.2696, 0.0554, 0.4188], ["Se", "2a", 0.7415, 0.438, 0.587], ["O", "2a", 0.0869, 0.1477, 0.8437], ["O", "2a", 0.2035, 0.4921, 0.0721], ["O", "2a", 0.2532, 0.1, 0.2204], ["O", "2a", 0.4717, 0.4342, 0.9494], ["O", "2a", 0.5295, 0.0643, 0.0472], ["O", "2a", 0.7448, 0.3997, 0.7776], ["O", "2a", 0.7884, 0.0101, 0.9227], ["O", "2a", 0.9166, 0.3591, 0.1579]], "relaxed_in": "r²SCAN+U+rVV10 (U = 1 eV on Cr)", "starting_structure": "a guess, made by putting other elements into another crystal's structure, and relaxing or resizing it with learned potentials"}, "values": {"filled_shells": {"Cr 3d": {"electrons_per_atom": 4.0, "centre_eV": -2.3, "lower_mark_eV": -5.9, "upper_mark_eV": -0.4}, "H 1s": {"electrons_per_atom": 0.4, "centre_eV": -7.84, "lower_mark_eV": -8.8, "upper_mark_eV": -4.5}, "Se 4p": {"electrons_per_atom": 2.1, "centre_eV": -5.47, "lower_mark_eV": -7.5, "upper_mark_eV": -1.9}, "O 2p": {"electrons_per_atom": 4.9, "centre_eV": -3.94, "lower_mark_eV": -7.7, "upper_mark_eV": -1.6}}, "shares_within_0.3_eV_of_the_valence_band_top_percent": {"O 2p": 46, "Cr 3d": 41, "Se 4p": 5, "the rest": 7}, "shares_within_0.3_eV_of_the_conduction_band_bottom_percent": {"Cr 3d": 56, "O 2p": 19, "Se 4p": 12, "H 1s": 1, "the rest": 11}, "shares_of_the_highest_filled_state_percent": {"O 2p": 48, "Cr 3d": 37, "Se 4p": 7, "the rest": 8}, "shares_of_the_lowest_empty_state_percent": {"Cr 3d": 49, "Se 4p": 19, "O 2p": 17, "H 1s": 1, "the rest": 14}, "other_spins_edge_below_the_valence_band_top_eV": 0.91, "other_spins_edge_above_the_conduction_band_bottom_eV": 0.13, "top_and_bottom_have_opposite_spins": false}, "ground_state": {"method": "r²SCAN+U+rVV10", "program": "our DFT code", "energy_above_hull_meV_per_atom": 0, "magnetic_order": "ferromagnetic", "kind_of_order_is_decided_in_this_method": false}, "notes_on_the_results": {"notes": ["The remaining notes are on the crystal's structure and ground state.", "The magnetic order is undecided, since the lowest states are too close to rank with confidence.", "The gap depends on the order: in r²SCAN+U+rVV10 and on the same k-points, another state, with opposed spins and no net moment, has a gap that is 0.06 eV wider."]}, "run_times": {"this_property": ["Our DFT code, r²SCAN+U+rVV10 single point with density of states (32 atoms, 4×4×4 k-mesh, 576-point k-mesh for the density of states, spin-polarised): 3.8 min on 16 vCPUs (Intel Xeon)."]}}